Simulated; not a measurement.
{"formula": "K2BaCeS4", "space_group": "Imma", "property": "orbital make-up of the electronic states", "method": {"name": "r²SCAN+rVV10, with Löwdin's projections of the states", "program": "our DFT code", "known_error": "In our tests on 61 crystals, our DFT code and VASP agreed within 0.05 eV on a centre and 1 point on a share nine times in ten, but another choice of orbitals often changes a share by 10 to 60% of itself, and typically moves a centre by 0.1 eV, or by 0.3 for an early metal's d and 0.7 for a metal's p."}, "notes": ["Our DFT code projects the states on free atoms' orbitals, made orthogonal by Löwdin's method, and our own script averages over energy, so counts and shares are approximate.", "A shell's centre is the mean energy of the middle 80% of its filled states, over all its element's atoms, and its marks are the means around their 10% and 90% points. Its count includes its share of the bonds, so a formally empty shell has one too.", "Energies are from the valence-band top, and states are counted down to −12 eV, or −17 for K 3p, Ba 5p, Ce 5d and S 3p. A shell may have gaps between its marks, so its centre is a mean and needn't be a level. Weight in a distant band can pull a mark far out, and the centre too.", "The shares of the highest filled and the lowest empty state are means over any states that are degenerate with them. Those within 0.3 eV can differ, since a flatter band nearby can outweigh that state.", "The rest of the states lies in shells that aren't named, such as most elements' outer s, or in no orbital, as between the atoms. Most metals' empty p shells aren't projected on, so their neighbours' counts and shares take in part of that weight.", "The empty d shell of Ba is projected on for the shares, and not for the counts.", "The d shells of Ba and Ce are wide enough to take in part of the neighbours' states, so their weight in the filled states can be too high.", "These states are calculated without spin–orbit coupling, which would split Ba 5p and Ce 4f.", "The remaining notes are on the crystal's structure and ground state.", "r²SCAN leaves the 4f electron of trivalent Ce at the Fermi level, which can make an insulator a metal. A partly filled 4f shell has several states in r²SCAN, and a calculation can end in one that is up to 0.1 eV per atom above the lowest."], "caution": "The crystal's structure or ground state is in some doubt; see the notes after the results.", "structure": {"cell": {"a": 8.514, "b": 8.906, "c": 12.368}, "sites": [["K", "4a", 0, 0, 0], ["K", "4c", 0.25, 0.25, 0.25], ["Ba", "4b", 0, 0, 0.5], ["Ce", "4d", 0.25, 0.25, 0.75], ["S", "8h", 0, 0.0417, 0.7492], ["S", "8i", 0.2471, 0.25, 0.5321]], "relaxed_in": "r²SCAN+rVV10", "starting_structure": "a calculated one from the Alexandria database"}, "values": {"filled_shells": {"K 3p": {"electrons_per_atom": 6.0, "centre_eV": -12.8, "lower_mark_eV": -13.4, "upper_mark_eV": -12.0}, "Ba 5p": {"electrons_per_atom": 6.0, "centre_eV": -11.41, "lower_mark_eV": -12.1, "upper_mark_eV": -9.9}, "Ce 5d": {"electrons_per_atom": 2.1, "centre_eV": null, "lower_mark_eV": null, "upper_mark_eV": -1.1}, "Ce 4f": {"electrons_per_atom": 1.0, "centre_eV": -0.69, "lower_mark_eV": -1.3, "upper_mark_eV": -0.3}, "S 3p": {"electrons_per_atom": 5.0, "centre_eV": -1.13, "lower_mark_eV": -2.0, "upper_mark_eV": -0.4}}, "shares_within_0.3_eV_of_the_valence_band_top_percent": {"S 3p": 89, "Ce 4f": 5, "Ba 5d": 1, "Ce 5d": 1, "the rest": 3}, "shares_within_0.3_eV_of_the_conduction_band_bottom_percent": {"Ce 4f": 97, "S 3p": 2}, "shares_of_the_highest_filled_state_percent": {"S 3p": 97, "the rest": 3}, "shares_of_the_lowest_empty_state_percent": {"Ce 4f": 99, "the rest": 1}}, "ground_state": {"method": "r²SCAN+rVV10", "program": "our DFT code", "energy_above_hull_meV_per_atom": 33, "magnetic_order": "none"}, "notes_on_the_results": {"notes": ["Part of Ce 5d lies far down, among the s bands, which pull its lower mark down to −11.0 eV, and can pull its centre too, which comes out at −2.82 eV, so neither is given as a value.", "The highest energy at which K 3p holds most of the states is −12.04 eV, with no empty range between that and the next filled states. The highest energy at which Ba 5p holds most of the states is −11.29 eV, with no empty range between that and the next filled states.", "The remaining notes are on the crystal's structure and ground state.", "At its size, the gap in r²SCAN+rVV10 is typically 20 to 40% too narrow, by our tests, and can be under half the real one.", "Its Ce comes out tetravalent, with no moment, which is doubtful in a compound without N, O, F or Cl: in our tests Ce was trivalent in all 30 such compounds that had a gap and a measured structure, though most of their formulas ask for that. So the real crystal, if it exists, may have moments on Ce, and then a narrower gap or none, whatever the method's usual error."]}, "run_times": {"this_property": ["Our DFT code, r²SCAN+rVV10 single point with density of states, 2 runs (16 atoms, 4×4×4 k-mesh, 9×9×9 k-mesh for the density of states): 69 to 75 s each on 16 vCPUs (Intel Xeon).", "Of these, the runs added for the analysis of the shells (methods run: r²SCAN+rVV10) used 20 vCPU-minutes.", "Of these, the runs added for the analysis of the band edges (methods run: r²SCAN+rVV10) used 18 vCPU-minutes.", "A calculation may also rest on runs that weren't added for it."]}}